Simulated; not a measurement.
{"formula": "BaGaN", "space_group": "C2/m", "property": "surface energy and work function", "of": {"face": "(2 0 -1)", "terminations": ["half a plane of Ba, with Ga at 0.70 Å beneath it as cut", "half a plane of Ba, with Ba at 1.08 Å beneath it as cut"]}, "method": {"name": "r²SCAN on a slab", "program": "dft", "known_error": "In our r²SCAN tests on four faces of Fe and Ni, work functions were 0.25 to 1.0 eV too low, and Fe's mean surface energy matched measurement; other magnets' are untested."}, "notes": ["Those differ slightly, which adds to the error of any difference between the runs, and can by itself fail a check.", "The slab was started in the crystal's magnetic order, and no other was tried at the face.", "The surface stress is rough: in our test on one face of a metal, it went from 0.8 to 1.9 N/m with the mesh and the thickness.", "The cut leaves half of one plane on each side, and a face that ends in a whole plane can have very different values.", "The cut breaks 15.9 Ba–Ga (3.60 to 3.67 Å), 9.3 Ba–N (2.67 to 2.98 Å) and 2.6 Ga–Ga (2.53 Å) bonds per nm², for the two new faces together.", "The slab's two sides differ, so its energy and stress are their means, and any pair of numbers is in the order of the terminations.", "The slab is bare and stoichiometric. A learned potential (PET-OMat) chose its cut and starting positions, from which r²SCAN relaxed it, with its middle held. A reconstruction may have been missed, and no other thickness was tried."], "caution": "The crystal's structure or ground state is in some doubt; see the notes after the results.", "structure": {"cell": {"a": 7.66, "b": 4.307, "c": 8.79, "beta": 102.98}, "sites": [["Ba", "4i", 0.0803, 0, 0.3043], ["Ga", "4i", 0.3347, 0, 0.9997], ["N", "4i", 0.4205, 0, 0.4646]], "relaxed_in": "r²SCAN", "starting_structure": "a calculated one from the Alexandria database", "slab": {"atoms": 36, "thickness_A": 11.2, "surface_cell": {"a": 4.31, "b": 17.53, "gamma": 90.0}}}, "values": {"mean_surface_energy_J_per_m2": 0.89, "work_function_eV": [2.85, 2.33], "mean_tensile_surface_stress_averaged_over_directions_N_per_m": 0.1, "outer_atoms_move_out_from_slab_middle_A": [{"Ba": 0.01}, {"Ba": -0.22}]}, "ground_state": {"method": "r²SCAN", "program": "dft", "energy_above_hull_meV_per_atom": 53, "magnetic_order": "antiferromagnetic"}, "notes_on_the_results": {"notes": ["Another cut of this face gives 0.89 J/m², as the mean of its two sides.", "Another cut of this face gives 0.88 J/m².", "The remaining notes are on the crystal's structure and ground state.", "Learned potentials relaxed some other structures of this formula and put them higher, and DFT didn't calculate them, so one may still be lower.", "Only some starts reach its moments, and DFT often gives such a metal moments that the real one lacks, so this one's may not be real."]}, "run_times": {"this_property": ["The learned potential PET-OMat, first guess at the structure, which DFT may not use (12 atoms): 9 s on 4 vCPUs (AMD EPYC).", "The learned potential PET-OMat, screening and relaxations of candidate slabs, 3 runs (at most 96 atoms): from 62 s (1 face) to 6.1 min (14 faces) on 16 vCPUs (Intel Xeon), summing to 8.6 min.", "r²SCAN relaxation in a fixed cell, 2 runs (spin-polarised, cell with vacuum): 2.5 min (24 atoms, 45 k-points, 7 steps) and 3.0 min (48 atoms, 20 k-points, 5 steps) on 16 vCPUs (AMD EPYC).", "r²SCAN single point, 2 runs (spin-polarised): 52 s (12 atoms, 770 k-points) and 2.6 min (48 atoms, 35 k-points, cell with vacuum) on 16 vCPUs (AMD EPYC).", "r²SCAN single point (24 atoms, 104 k-points, spin-polarised, cell with vacuum): 13 s on one H100 GPU.", "r²SCAN single point (12 atoms, 832 k-points, spin-polarised): 69 s on 4 vCPUs (AMD EPYC 9R45).", "r²SCAN relaxation in a fixed cell, with its SCF unconverged (48 atoms, 25 k-points, spin-polarised, cell with vacuum): 42 min on 16 vCPUs (Intel Xeon).", "r²SCAN relaxation in a fixed cell (48 atoms, 25 k-points, spin-polarised, cell with vacuum, 8 steps): 4.8 h on 32 vCPUs (Intel Xeon).", "r²SCAN single point, with its SCF unconverged (48 atoms, 56 k-points, spin-polarised, cell with vacuum): 3.1 h on 16 vCPUs (Intel Xeon).", "r²SCAN single point (48 atoms, 56 k-points, spin-polarised, cell with vacuum): 2.5 h on 32 vCPUs (Intel Xeon).", "r²SCAN single point, 5 runs (spin-polarised): from 49 s (12 atoms, 936 k-points) to 5.2 min (36 atoms, 52 k-points, cell with vacuum) on 16 vCPUs, summing to 13 min.", "r²SCAN relaxation in a fixed cell, 3 runs (36 atoms, 27 k-points, spin-polarised, cell with vacuum): from 1.7 min (6 steps) to 7.3 min (9 steps) on 16 vCPUs, summing to 12 min.", "Together these used 306 vCPU-hours and 13 s of an H100.", "These runs were for 6 cuts of its faces together."]}}